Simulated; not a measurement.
{"material": "amorphous SiO₂/largely crystalline HfO₂ with an oxide layer of 75% Ba and 25% Yb", "family": "dipole layers between amorphous silica and largely crystalline hafnia", "design": {"dopant": "Yb", "codopant": "Ba", "share": 75}, "added_cations_1e14_per_cm2": {"Ba": 5.44, "Yb": 1.81}, "method": "Learned potentials made this structure. NEP89 quenched the two films, and PET-MAD relaxed them, and then, with every mass set to 25 u, melted the middle of the stack at 5000 K, held it at 3200 K for 4.5 ps, cooled it to 1400 K in 9 ps and then to 100 K, and relaxed it. r²SCAN in VASP at 420 eV (PAW, Γ point, dipole correction) then relaxed it for up to 12 steps, towards 0.12 eV/Å. Atoms tagged 0 stayed where the potentials put them, and those tagged 2 moved as one body. A threshold shift is the vacuum step of a blank, which is the same stack with a layer of HfO₂, less this stack's. The learned potential is poor for open 4f shells, so it melted Lu in place of Yb, and only the DFT relaxation tells the two apart. There Yb is trivalent, with its 4f electrons held in the core, so their levels are left out of the gap. Our DFT code has no PAW file of Eu, Gd or Yb with 4f in the core, so VASP calculated these cells. The undoped ones are our DFT code's.", "check_against_measurements": "This method missed its check: for six elements, differences between mean shifts were 0.32 V off, where 0.25 was allowed and predicting no change gives 0.44. That supports a large change's direction, and not its size. The other quantities are unchecked. No measured shift was compared for Ba. No measured shift was compared for Yb.", "limits": "There is no silicon channel, gate metal or fixed charge, and the layer was put at the interface by hand. The potentials have no explicit long-range electrostatics. PET-MAD's energies favour large dipoles more than r²SCAN's do, so it probably exaggerates differences between layers. The slab's free faces can set its gap. The melt's height is fixed by an assumed volume for each oxide, which the added thickness mostly repeats.", "note": "This is one small glass. Its step scatters from glass to glass by 0.6 to 1.2 V, depending on the layer, so only the mean of many is a prediction. A state's shares are of its weight inside VASP's PAW spheres, and another division would give other shares.", "zero_of_the_shifts": "The blank only adds HfO₂ to HfO₂, which should shift nothing, yet its vacuum step lies 0.26 ± 0.05 V from that of the stack with no layer, for an unknown cause. So the zero of these shifts is unsure by about that much, and those from the blank were mostly more negative than the measured ones.", "threshold_shift_of_all_cells_V": {"mean": -1.179, "standard_error": 0.086, "cells": 127, "mean_from_the_stack_with_no_layer": -0.911}, "r2SCAN": {"vacuum_step_hafnia_less_silica_eV": 0.963, "slab_gap_eV": 3.333, "highest_filled_state_shares": {"O": 0.92, "Si": 0.0, "Hf": 0.06, "Yb": 0.0, "Ba": 0.02}, "lowest_empty_state_shares": {"O": 0.61, "Si": 0.36, "Hf": 0.0, "Yb": 0.01, "Ba": 0.01}, "threshold_shift_V": -2.133, "largest_force_left_eV_per_angstrom": 0.611, "dopants": {"Ba": {"effective_coordination_number": 5.46, "oxygen_bond_angstrom": 2.657, "share_of_its_oxygens_on_Si": 0.54, "share_of_its_oxygens_on_Hf": 0.5}, "Yb": {"effective_coordination_number": 4.3, "oxygen_bond_angstrom": 2.131, "share_of_its_oxygens_on_Si": 0.38, "share_of_its_oxygens_on_Hf": 0.5}}, "Si_O_Si_bridges": 42, "oxygens_on_one_Si": 11, "O_O_bonds": 0}, "structure_from_the_learned_potentials": {"cell_angstrom": [10.5, 10.5, 29.0], "elements": "O O O O O Si Si O O O O O O O Si O O Si O O O Si Si Si Si O O Si O O O Si O Si O O O O O O O Si O O O Si O Si O O Si Si O O Si O Si O O Si Si O O O Si O Si O O Si O Si Hf Hf Hf Hf Hf O O O O Hf O O Hf O Hf Hf Hf O O O O Hf O Hf O O O O O O O O O O O O O O O Hf Hf O Hf O Hf O O O Hf O Hf O O O O Hf O Hf O Hf Hf Hf O O O O O O O O O Hf O Yb Ba Ba O O O O O O O Ba Ba Ba Ba O Yb", "tags": "11101111001111100001111010001011000001101101100001000001001011000110000121212121212221212211122211122221221121121221221211112211111121221221221111111111111111111", "positions_angstrom": [[2.9, 5.942, 12.061], [2.445, 7.607, 10.206], [2.222, 4.586, 9.829], [6.349, 4.383, 5.579], [6.87, 9.193, 8.731], [9.83, 1.212, 16.301], [2.702, 4.486, 11.386], [6.7, 4.884, 11.295], [3.03, 7.819, 5.931], [0.044, 4.913, 8.31], [10.308, 0.44, 9.604], [6.204, 2.665, 12.672], [9.168, 8.618, 12.622], [8.621, 6.478, 11.146], [2.153, 7.341, 11.792], [4.617, 9.996, 6.1], [5.6, 1.878, 5.585], [1.66, 4.864, 8.366], [2.139, 3.711, 7.334], [9.181, 10.409, 15.536], [5.244, 10.491, 10.479], [5.814, 3.544, 11.433], [2.464, 8.863, 9.235], [7.954, 4.515, 5.844], [6.963, 6.453, 11.038], [3.749, 8.804, 8.28], [10.024, 2.492, 7.265], [2.183, 3.877, 5.713], [6.062, 2.821, 9.954], [4.959, 3.397, 7.659], [0.522, 7.011, 11.759], [9.241, 1.434, 10.312], [3.728, 3.622, 5.283], [8.817, 10.15, 5.98], [9.662, 0.844, 5.248], [1.021, 2.878, 5.117], [1.15, 9.013, 8.278], [4.223, 3.893, 11.444], [6.543, 6.782, 9.462], [2.187, 6.271, 7.771], [1.714, 3.637, 12.289], [3.698, 0.626, 10.748], [5.723, 0.973, 8.058], [9.64, 8.471, 9.865], [2.557, 10.152, 10.173], [6.803, 7.678, 8.13], [1.872, 5.429, 5.304], [10.202, 9.527, 8.762], [5.679, 7.827, 6.961], [2.557, 8.44, 12.838], [5.149, 3.364, 6.031], [10.038, 2.383, 5.637], [9.385, 9.998, 7.481], [8.171, 4.303, 7.459], [5.798, 0.552, 6.476], [3.672, 1.827, 9.563], [9.48, 3.697, 8.207], [8.848, 3.365, 5.097], [9.431, 1.6, 11.874], [4.233, 8.568, 6.766], [6.461, 0.031, 9.448], [9.231, 2.972, 9.645], [7.244, 10.468, 6.096], [8.555, 5.945, 5.327], [9.135, 7.288, 6.046], [3.461, 0.955, 12.249], [4.988, 2.391, 8.874], [8.223, 7.359, 7.405], [0.26, 7.228, 6.224], [1.817, 6.752, 6.259], [8.934, 8.699, 5.245], [9.637, 7.755, 11.338], [0.957, 1.383, 23.467], [4.966, 4.917, 19.864], [3.552, 3.133, 22.382], [10.173, 8.403, 19.659], [8.8, 6.633, 22.358], [6.275, 0.703, 18.272], [2.435, 4.882, 22.086], [7.271, 8.36, 15.547], [7.68, 4.884, 22.074], [9.955, 1.363, 19.647], [4.922, 3.137, 23.855], [7.364, 10.127, 23.892], [6.216, 1.381, 23.478], [9.098, 10.132, 20.278], [3.552, 6.635, 22.379], [4.848, 4.745, 16.553], [8.798, 10.133, 22.357], [2.109, 3.13, 23.903], [8.523, 5.422, 14.492], [5.938, 3.277, 19.252], [8.941, 5.222, 17.949], [6.217, 4.883, 23.475], [10.167, 3.132, 23.833], [0.961, 4.88, 23.468], [6.394, 8.532, 18.233], [3.722, 0.411, 15.775], [0.741, 6.704, 19.553], [4.962, 1.389, 21.896], [4.962, 8.383, 21.895], [7.366, 6.633, 23.889], [2.107, 6.633, 23.895], [4.251, 10.106, 20.301], [7.681, 8.382, 22.071], [10.209, 1.386, 21.877], [3.552, 3.08, 16.587], [9.216, 3.147, 20.183], [10.21, 8.387, 21.879], [3.601, 3.121, 20.239], [6.09, 3.198, 15.926], [6.218, 8.38, 23.473], [7.603, 6.81, 18.384], [7.365, 3.134, 23.891], [0.961, 8.384, 23.466], [3.715, 6.677, 20.299], [3.55, 10.136, 22.378], [4.921, 10.136, 23.85], [8.959, 8.322, 17.999], [2.106, 10.134, 23.899], [2.559, 3.066, 18.442], [8.788, 6.661, 20.179], [5.135, 1.468, 16.692], [6.431, 0.325, 15.709], [10.168, 6.634, 23.833], [4.921, 6.634, 23.855], [1.272, 1.697, 19.142], [4.756, 8.285, 19.551], [6.154, 6.491, 19.712], [2.295, 10.17, 17.293], [9.106, 1.045, 17.787], [10.106, 5.025, 19.605], [8.798, 3.134, 22.359], [7.587, 9.772, 17.009], [2.434, 1.385, 22.083], [10.209, 4.881, 21.881], [6.561, 5.718, 16.981], [2.436, 8.387, 22.085], [4.96, 4.888, 21.896], [1.015, 4.29, 18.39], [10.165, 10.139, 23.832], [7.68, 1.382, 22.08], [1.877, 8.885, 15.876], [5.109, 1.442, 19.759], [7.751, 0.761, 9.999], [8.094, 4.228, 16.181], [9.707, 4.119, 12.553], [0.993, 10.137, 13.856], [0.95, 1.06, 16.336], [6.461, 7.331, 12.281], [3.732, 1.245, 18.296], [9.324, 2.57, 15.545], [3.776, 4.988, 18.247], [3.593, 8.62, 17.978], [3.904, 5.864, 15.36], [1.877, 6.687, 17.292], [7.548, 0.617, 13.468], [4.353, 8.397, 14.913], [3.576, 2.745, 13.938], [0.967, 9.499, 18.696], [7.91, 7.318, 13.932]]}, "structure_after_r2SCAN": {"cell_angstrom": [10.5, 10.5, 29.0], "elements": "O O O O O Si Si O O O O O O O Si O O Si O O O Si Si Si Si O O Si O O O Si O Si O O O O O O O Si O O O Si O Si O O Si Si O O Si O Si O O Si Si O O O Si O Si O O Si O Si Hf Hf Hf Hf Hf O O O O Hf O O Hf O Hf Hf Hf O O O O Hf O Hf O O O O O O O O O O O O O O O Hf Hf O Hf O Hf O O O Hf O Hf O O O O Hf O Hf O Hf Hf Hf O O O O O O O O O Hf O Yb Ba Ba O O O O O O O Ba Ba Ba Ba O Yb", "tags": "11101111001111100001111010001011000001101101100001000001001011000110000121212121212221212211122211122221221121121221221211112211111121221221221111111111111111111", "positions_angstrom": [[2.712, 5.843, 12.038], [2.386, 7.536, 10.156], [2.367, 4.552, 9.744], [6.349, 4.383, 5.579], [6.878, 9.189, 8.728], [9.75, 1.718, 15.819], [2.541, 4.386, 11.353], [6.152, 5.168, 11.38], [3.03, 7.819, 5.931], [0.044, 4.913, 8.31], [10.324, 0.437, 9.59], [6.496, 2.848, 12.558], [9.049, 8.556, 12.472], [8.376, 6.446, 10.993], [1.961, 7.224, 11.71], [4.617, 9.996, 6.1], [5.6, 1.878, 5.585], [1.66, 4.864, 8.366], [2.139, 3.711, 7.334], [9.066, 10.913, 15.109], [5.278, 10.513, 10.484], [5.628, 3.643, 11.514], [2.461, 8.83, 9.243], [7.954, 4.515, 5.844], [6.715, 6.603, 10.968], [3.749, 8.804, 8.28], [10.024, 2.492, 7.265], [2.183, 3.877, 5.713], [5.937, 2.981, 9.992], [4.959, 3.397, 7.659], [0.348, 6.847, 11.546], [9.244, 1.424, 10.29], [3.728, 3.622, 5.283], [8.817, 10.15, 5.98], [9.662, 0.844, 5.248], [1.021, 2.878, 5.117], [1.15, 9.013, 8.278], [3.996, 3.69, 11.66], [6.385, 6.756, 9.356], [2.187, 6.271, 7.771], [1.323, 3.61, 11.972], [3.713, 0.6, 10.786], [5.723, 0.973, 8.058], [9.56, 8.453, 9.791], [2.594, 10.096, 10.209], [6.803, 7.678, 8.13], [1.872, 5.429, 5.304], [10.202, 9.527, 8.762], [5.679, 7.827, 6.961], [2.218, 8.399, 12.709], [5.149, 3.364, 6.031], [10.038, 2.383, 5.637], [9.385, 9.998, 7.481], [8.171, 4.303, 7.459], [5.798, 0.552, 6.476], [3.654, 1.772, 9.561], [9.48, 3.697, 8.207], [8.848, 3.365, 5.097], [9.393, 1.48, 11.858], [4.233, 8.568, 6.766], [6.461, 0.037, 9.416], [9.235, 2.965, 9.636], [7.244, 10.468, 6.096], [8.555, 5.945, 5.327], [9.135, 7.288, 6.046], [3.539, 0.891, 12.307], [4.942, 2.424, 8.906], [8.223, 7.359, 7.405], [0.26, 7.228, 6.224], [1.817, 6.752, 6.259], [8.934, 8.699, 5.245], [9.482, 7.638, 11.216], [0.878, 1.967, 22.953], [4.856, 5.498, 19.358], [3.472, 3.717, 21.868], [10.054, 8.968, 19.198], [8.72, 7.217, 21.845], [6.238, 1.27, 17.865], [2.356, 5.466, 21.572], [7.147, 8.94, 15.21], [7.601, 5.468, 21.56], [9.923, 1.93, 19.179], [4.843, 3.721, 23.342], [7.285, 10.712, 23.378], [6.137, 1.966, 22.964], [8.998, 10.725, 19.764], [3.473, 7.219, 21.865], [4.776, 5.322, 16.042], [8.718, 10.717, 21.844], [2.029, 3.715, 23.389], [8.451, 5.736, 14.251], [5.77, 3.852, 18.636], [8.858, 5.794, 17.539], [6.138, 5.467, 22.962], [10.087, 3.717, 23.32], [0.882, 5.465, 22.955], [6.326, 9.118, 17.865], [3.664, 0.934, 15.467], [0.634, 7.294, 19.084], [4.882, 1.973, 21.383], [4.883, 8.967, 21.381], [7.286, 7.217, 23.376], [2.028, 7.218, 23.382], [4.151, 10.697, 19.803], [7.602, 8.966, 21.557], [10.13, 1.97, 21.363], [3.453, 3.661, 16.086], [9.173, 3.705, 19.673], [10.13, 8.971, 21.365], [3.509, 3.724, 19.757], [6.047, 3.75, 15.569], [6.139, 8.965, 22.96], [7.513, 7.371, 17.903], [7.286, 3.718, 23.378], [0.881, 8.968, 22.952], [3.638, 7.238, 19.787], [3.471, 10.72, 21.864], [4.842, 10.72, 23.336], [8.872, 8.884, 17.519], [2.027, 10.718, 23.386], [2.511, 3.66, 17.966], [8.693, 7.251, 19.694], [5.108, 2.072, 16.278], [6.386, 0.916, 15.345], [10.088, 7.218, 23.319], [4.842, 7.219, 23.341], [1.205, 2.232, 18.486], [4.691, 8.853, 19.126], [6.074, 7.021, 19.21], [2.239, 10.732, 16.976], [9.05, 1.617, 17.321], [10.04, 5.614, 19.156], [8.719, 3.718, 21.845], [7.49, 10.356, 16.684], [2.354, 1.97, 21.57], [10.13, 5.466, 21.367], [6.501, 6.298, 16.462], [2.357, 8.971, 21.572], [4.88, 5.472, 21.382], [0.958, 4.862, 17.973], [10.086, 10.723, 23.318], [7.601, 1.967, 21.567], [1.774, 9.466, 15.547], [5.023, 2.013, 19.295], [7.745, 0.821, 9.893], [7.993, 4.625, 15.957], [9.256, 4.093, 12.464], [0.549, 10.145, 13.476], [0.878, 1.566, 15.772], [6.323, 7.746, 12.029], [3.669, 1.86, 17.845], [9.313, 3.114, 15.11], [3.701, 5.569, 17.721], [3.512, 9.225, 17.588], [3.892, 6.556, 14.936], [1.83, 7.246, 16.866], [7.222, 0.551, 13.111], [4.158, 9.06, 14.451], [2.48, 2.617, 14.034], [0.869, 10.085, 18.303], [7.595, 7.549, 13.818]]}, "run_times": ["melt and quench of 2 cells with the learned potential PET-MAD, 64 runs (161 atoms): 2,278 to 5,481 s each on 4 vCPUs (AMD EPYC, Intel Xeon).", "r²SCAN relaxation in VASP, 127 runs (161 atoms): 1,347 to 9,140 s each on 16 vCPUs (AMD EPYC, Intel Xeon).", "HSE06 single point in VASP, 4 runs (161 atoms): 1,898 to 2,344 s each on 16 vCPUs (AMD EPYC)."]}